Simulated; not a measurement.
{"formula": "RbMnCl3", "space_group": "Pm-3m", "property": "magnetic ordering temperature, exchange couplings and magnons", "method": {"name": "r²SCAN+U (U = 1.7 eV on Mn) fit to collinear orders' energies, with a classical Monte Carlo", "program": "The DFT code and UppASD 6.0.2", "known_error": "On oxides and fluorides with a U it was mostly too low, and came within a quarter of the measured ordering temperature for 7 of 9 in our first test but only 1 of 11 in a second, where it gave 0.1 to 2 times the measured one, and it was far too high for a ferromagnetic iodide."}, "notes": ["The couplings are from the energies of collinear orders, with the relaxed crystal held. 12 runs were made, in cells of up to 20 atoms. The k-meshes have 24 to 75 points.", "The magnons are from linear spin-wave theory without anisotropy.", "The Curie–Weiss temperature is much rougher than an ordering temperature, and can have the wrong sign where couplings compete.", "A coupling's neighbours are the number of such pairs that an atom of its first site has, on average.", "With the same couplings, quantum spins S would have mean-field and Curie–Weiss temperatures (S + 1)/S times as large as these classical ones.", "With a U the couplings and magnons may still be too strong. Classical spins order too low, which can hide that in the temperature.", "The remaining notes are on the crystal's structure and ground state.", "In our tests on five chlorides and bromides, the gap in r²SCAN with a U was up to 1.5 eV too narrow.", "r²SCAN+U can choose the wrong magnetic order, or give one to a crystal that really has none."], "structure": {"cell": {"a": 5.071}, "sites": [["Rb", "1a", 0, 0, 0], ["Mn", "1b", 0.5, 0.5, 0.5], ["Cl", "3c", 0, 0.5, 0.5]], "relaxed_in": "r²SCAN+U (U = 1.7 eV on Mn)", "starting_structure": "a calculated one from the Materials Cloud three-dimensional crystals database, as copied in the data set Massive Atomic Diversity"}, "values": {"neel_temperature_K": 91, "mean_field_temperature_K": 132, "curie_weiss_temperature_K": -165, "model_keeps_the_order": true, "magnon_bandwidth_meV": 14, "fastest_magnon_speed_km_per_s": 6.0, "mean_spins_with_what_they_induce_μB": {"Mn": 5.0}, "chief_couplings": [{"pair": "Mn–Mn", "distance_Å": 5.07, "neighbours": 6, "spins": "opposed", "J_meV": -6.41}, {"pair": "Mn–Mn", "distance_Å": 7.17, "neighbours": 12, "spins": "parallel", "J_meV": -0.35}]}, "measured": ["Measured: Curie-Weiss temperature -263 K (cubic, high-pressure phase).", "Measured: Néel temperature 112.5 K (cubic, high-pressure phase)."], "ground_state": {"method": "r²SCAN+U", "program": "dft", "energy_above_hull_meV_per_atom": 0, "magnetic_order": "antiferromagnetic"}, "notes_on_the_results": {"notes": ["They are fitted to E = −Σ J e·e over pairs of unit vectors, so a positive J favours parallel spins. There are 3 couplings, out to 8.8 Å, which take in those of longer bonds. Of the couplings, 1 is too small to tell from none, and taken as none. The fit misses the energies by 0.09 meV per spin, where those energies span 39 meV per spin.", "All of one atom's couplings add up to: Mn +34.2 meV. In such a sum each counts as positive where it favours this order. In the model, parallel spins lie 38 meV per spin above this order, with the structure held.", "In the model this order is stable against every small turn, so no spiral, canting or other order lies lower."]}, "run_times": {"this_property": ["r²SCAN+U single point, 12 runs (spin-polarised): from 9 s (10 atoms, 4×4×4 k-mesh) to 17 s (20 atoms, 24 k-points) on 4 vCPUs (AMD EPYC), summing to 2.5 min.", "UppASD, classical Heisenberg Monte Carlo temperature scan with the model's ground state and spin waves (2 spins and 18 couplings per cell, supercells of some thousands of spins): 18 s on 16 vCPUs (AMD EPYC).", "Together these used 15 vCPU-minutes."]}}